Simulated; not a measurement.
{"material": "amorphous SiO₂/largely crystalline HfO₂ with an oxide layer of 75% Th and 25% Al", "family": "dipole layers between amorphous silica and largely crystalline hafnia", "design": {"dopant": "Th", "codopant": "Al", "share": 25}, "added_cations_1e14_per_cm2": {"Al": 1.81, "Th": 5.44}, "method": "Learned potentials made this structure. NEP89 quenched the two films, and PET-MAD relaxed them, and then, with every mass set to 25 u, melted the middle of the stack at 5000 K, held it at 3200 K for 4.5 ps, cooled it to 1400 K in 9 ps and then to 100 K, and relaxed it. r²SCAN at 500 eV (PAW, Γ point, dipole correction) then relaxed it for up to 12 steps, towards 0.12 eV/Å. Atoms tagged 0 stayed where the potentials put them, and those tagged 2 moved as one body. The undoped stacks' and crystalline oxides' values were calculated beforehand in the DFT code, with the same PAW files. A threshold shift is the vacuum step of a blank, which is the same stack with a layer of HfO₂, less this stack's.", "check_against_measurements": "This method missed its check: for six elements, differences between mean shifts were 0.32 V off, where 0.25 was allowed and predicting no change gives 0.44. That supports a large change's direction, and not its size. The other quantities are unchecked. Measured with Al alone, in other stacks: +40 mV for each 10¹⁴/cm² (Suarez-Segovia et al., IEEE Electron Device Letters), and +0.12 V for 0.56 nm of its oxide (Zheng et al., IEEE Transactions on Electron Devices, 2022). No measured shift was compared for Th.", "limits": "There is no silicon channel, gate metal or fixed charge, and the layer was put at the interface by hand. The potentials have no explicit long-range electrostatics. PET-MAD's energies favour large dipoles more than r²SCAN's do, so it probably exaggerates differences between layers. The slab's free faces can set its gap. The melt's height is fixed by an assumed volume for each oxide, which the added thickness mostly repeats.", "note": "This is one small glass. Its step scatters from glass to glass by 0.6 to 1.2 V, depending on the layer, so only the mean of many is a prediction. A state's shares are as the DFT code divides it among the atoms, and another division would give other shares.", "zero_of_the_shifts": "The blank only adds HfO₂ to HfO₂, which should shift nothing, yet its vacuum step lies 0.26 ± 0.05 V from that of the stack with no layer, for an unknown cause. So the zero of these shifts is unsure by about that much, and those from the blank were mostly more negative than the measured ones. This layer's mean shift is negative from the blank and positive from the stack with no layer, so the calculation doesn't show which way it moves a threshold.", "threshold_shift_of_all_cells_V": {"mean": -0.252, "standard_error": 0.064, "cells": 127, "mean_from_the_stack_with_no_layer": 0.019}, "r2SCAN": {"vacuum_step_hafnia_less_silica_eV": -1.803, "slab_gap_eV": 4.098, "highest_filled_state_shares": {"O": 0.96, "Si": 0.0, "Hf": 0.04, "Al": 0.0, "Th": 0.0}, "lowest_empty_state_shares": {"O": 0.39, "Si": 0.0, "Hf": 0.34, "Al": 0.0, "Th": 0.27}, "threshold_shift_V": 0.526, "largest_force_left_eV_per_angstrom": 0.216, "dopants": {"Al": {"effective_coordination_number": 4.33, "oxygen_bond_angstrom": 1.814, "share_of_its_oxygens_on_Si": 0.89, "share_of_its_oxygens_on_Hf": 0.11}, "Th": {"effective_coordination_number": 5.61, "oxygen_bond_angstrom": 2.337, "share_of_its_oxygens_on_Si": 0.52, "share_of_its_oxygens_on_Hf": 0.55}}, "Si_O_Si_bridges": 37, "oxygens_on_one_Si": 22, "O_O_bonds": 0}, "structure_from_the_learned_potentials": {"cell_angstrom": [10.5, 10.5, 30.0], "elements": "O O O O O O Si O Si Si Si O O O O O Si Si Si O O O O O O Si Si Si O O O Si O O O O Si O O O O Si O O O O Si Si O O Si Si O O Si O O O O O Si Si Si Si O O O Si O O O Si O O Hf O O Hf Hf Hf O O O Hf O O O O Hf O O O Hf O O Hf O O O O Hf O Hf O O Hf O O O O O O Hf Hf Hf O Hf Hf O O O Hf Hf O Hf O O O Hf O Hf O O O O O O O O Hf Hf O O Hf O O Al Al O O O O O O Th O O O Th O Th Th O Th O Th O", "tags": "01000110010010111010110110011101111010000110111101110000110000011010101022221112112112212212212122211122122221112211111112221112121121212122221111111111111111111111111", "positions_angstrom": [[2.609, 7.785, 8.503], [5.224, 5.994, 11.831], [5.663, 5.964, 8.72], [4.306, 8.141, 6.555], [8.296, 1.01, 6.392], [7.516, 4.618, 11.468], [9.17, 5.157, 15.851], [8.242, 5.737, 7.715], [5.286, 4.387, 8.654], [8.697, 5.526, 10.817], [10.488, 8.053, 6.669], [6.395, 3.799, 7.645], [1.412, 2.412, 12.683], [2.153, 3.563, 5.935], [5.34, 3.875, 10.211], [9.757, 0.089, 10.972], [2.097, 1.269, 13.618], [8.825, 5.439, 6.229], [1.295, 8.288, 9.328], [3.838, 4.085, 7.992], [4.903, 0.636, 10.697], [3.204, 7.371, 13.246], [0.274, 1.742, 6.225], [5.879, 3.679, 13.046], [0.14, 0.001, 20.921], [6.728, 1.001, 6.722], [0.624, 3.317, 6.469], [6.176, 10.218, 15.573], [7.908, 6.683, 9.957], [1.604, 4.261, 10.654], [6.477, 1.127, 8.35], [5.858, 0.167, 9.49], [1.264, 5.03, 13.21], [7.171, 9.499, 14.493], [7.216, 10.146, 10.201], [6.797, 8.0, 7.739], [0.473, 3.638, 9.644], [1.538, 8.068, 6.151], [9.853, 0.628, 8.419], [2.889, 5.972, 6.48], [6.051, 10.086, 6.298], [8.013, 8.396, 13.629], [1.261, 7.706, 10.819], [4.785, 4.361, 5.575], [1.36, 9.935, 9.517], [3.468, 3.972, 12.616], [1.913, 3.912, 12.226], [0.201, 0.548, 9.759], [9.567, 6.902, 5.931], [9.596, 4.423, 9.996], [8.225, 10.397, 11.439], [4.792, 7.162, 12.837], [9.976, 4.324, 5.899], [4.895, 9.647, 8.62], [7.15, 6.618, 8.532], [6.222, 2.207, 5.738], [6.006, 1.301, 15.222], [8.231, 8.964, 12.161], [7.487, 4.775, 5.466], [0.604, 3.731, 8.023], [3.409, 4.463, 6.458], [5.507, 8.925, 7.301], [6.265, 3.812, 6.024], [5.899, 4.503, 11.62], [0.201, 7.592, 20.352], [0.049, 7.833, 8.321], [5.007, 5.613, 18.236], [2.859, 7.511, 6.92], [0.639, 2.068, 10.028], [9.984, 9.557, 6.32], [7.823, 1.105, 12.45], [9.77, 0.587, 6.812], [8.828, 3.56, 22.52], [1.835, 8.811, 22.527], [7.078, 10.224, 23.005], [3.578, 1.165, 24.534], [5.401, 3.265, 19.402], [3.571, 7.898, 15.332], [1.694, 1.236, 20.461], [5.33, 2.312, 24.108], [2.973, 6.016, 15.879], [2.965, 2.004, 14.828], [3.583, 8.856, 24.485], [1.427, 6.812, 16.986], [8.967, 5.474, 19.008], [1.831, 6.089, 22.717], [7.081, 6.415, 24.53], [7.906, 6.139, 16.323], [7.079, 4.974, 23.004], [1.83, 3.561, 22.523], [0.929, 0.383, 14.3], [5.333, 3.558, 22.521], [3.579, 10.224, 23.009], [7.485, 5.086, 20.862], [8.829, 8.809, 22.524], [9.133, 3.689, 20.381], [0.081, 6.415, 24.532], [5.328, 0.837, 22.72], [7.08, 1.166, 24.53], [9.181, 0.117, 18.303], [9.586, 2.046, 17.654], [0.247, 8.382, 17.539], [8.829, 2.312, 24.105], [3.581, 3.607, 24.479], [4.841, 0.455, 18.615], [1.832, 7.56, 24.11], [1.83, 0.839, 22.719], [0.079, 1.167, 24.532], [3.582, 6.413, 24.53], [2.959, 2.351, 19.33], [10.494, 5.135, 20.959], [3.32, 4.98, 20.822], [0.08, 10.226, 23.008], [3.58, 4.974, 23.004], [10.405, 9.326, 19.31], [6.131, 4.338, 15.615], [5.119, 1.515, 20.347], [3.685, 4.338, 18.918], [0.115, 2.476, 19.657], [0.881, 1.368, 16.993], [1.928, 5.672, 18.615], [5.331, 7.561, 24.106], [1.83, 2.312, 24.108], [0.079, 8.857, 24.483], [3.827, 9.044, 19.099], [5.681, 8.438, 19.149], [3.561, 0.269, 20.91], [8.83, 0.836, 22.717], [1.851, 6.364, 20.541], [5.328, 8.809, 22.521], [7.062, 9.777, 18.911], [6.788, 0.459, 20.551], [5.331, 6.086, 22.715], [8.437, 8.43, 19.582], [7.077, 8.858, 24.48], [1.858, 10.327, 18.973], [7.08, 3.608, 24.482], [8.509, 4.658, 14.434], [0.077, 3.608, 24.479], [0.08, 4.976, 23.005], [8.83, 7.561, 24.108], [8.831, 6.088, 22.718], [3.054, 7.829, 20.355], [8.867, 6.709, 20.553], [9.519, 8.352, 14.279], [9.165, 3.863, 16.824], [4.369, 10.147, 11.965], [6.924, 5.789, 14.804], [5.17, 8.664, 12.349], [3.552, 3.433, 16.999], [0.086, 5.884, 15.846], [1.61, 8.238, 15.238], [9.59, 6.266, 11.907], [6.932, 9.958, 16.96], [3.081, 1.331, 17.096], [3.067, 0.234, 12.848], [8.909, 1.349, 15.814], [7.393, 6.951, 13.59], [7.583, 2.49, 14.153], [4.662, 9.599, 15.546], [6.919, 4.722, 18.116], [10.206, 9.902, 15.761], [3.135, 8.211, 17.397], [3.989, 4.199, 14.767], [8.081, 2.788, 18.946], [0.77, 7.145, 12.903], [5.166, 6.622, 14.428]]}, "structure_after_r2SCAN": {"cell_angstrom": [10.5, 10.5, 30.0], "elements": "O O O O O O Si O Si Si Si O O O O O Si Si Si O O O O O O Si Si Si O O O Si O O O O Si O O O O Si O O O O Si Si O O Si Si O O Si O O O O O Si Si Si Si O O O Si O O O Si O O Hf O O Hf Hf Hf O O O Hf O O O O Hf O O O Hf O O Hf O O O O Hf O Hf O O Hf O O O O O O Hf Hf Hf O Hf Hf O O O Hf Hf O Hf O O O Hf O Hf O O O O O O O O Hf Hf O O Hf O O Al Al O O O O O O Th O O O Th O Th Th O Th O Th O", "tags": "01000110010010111010110110011101111010000110111101110000110000011010101022221112112112212212212122211122122221112211111112221112121121212122221111111111111111111111111", "positions_angstrom": [[2.609, 7.785, 8.503], [4.974, 5.997, 11.648], [5.663, 5.964, 8.72], [4.306, 8.141, 6.555], [8.296, 1.01, 6.392], [7.377, 4.557, 11.305], [8.824, 4.925, 15.679], [8.242, 5.737, 7.715], [5.286, 4.387, 8.654], [8.636, 5.4, 10.749], [10.488, 8.053, 6.669], [6.395, 3.799, 7.645], [1.127, 2.251, 12.635], [2.153, 3.563, 5.935], [5.233, 3.83, 10.188], [9.755, -0.028, 10.942], [1.837, 1.04, 13.48], [8.825, 5.439, 6.229], [1.29, 8.264, 9.321], [3.838, 4.085, 7.992], [4.982, 0.602, 10.742], [3.107, 7.372, 13.148], [0.274, 1.742, 6.225], [5.813, 4.026, 13.099], [-0.37, -0.299, 20.748], [6.728, 1.001, 6.722], [0.624, 3.317, 6.469], [5.978, 9.95, 15.331], [7.939, 6.658, 9.95], [1.482, 4.217, 10.696], [6.477, 1.127, 8.35], [5.876, 0.14, 9.485], [1.574, 4.809, 13.293], [7.202, 9.168, 14.529], [7.243, 10.02, 10.093], [6.797, 8.0, 7.739], [0.418, 3.564, 9.623], [1.538, 8.068, 6.151], [9.853, 0.628, 8.419], [2.889, 5.972, 6.48], [6.051, 10.086, 6.298], [7.864, 8.081, 13.471], [1.188, 7.628, 10.783], [4.785, 4.361, 5.575], [1.375, 9.901, 9.514], [3.438, 3.373, 12.482], [1.883, 3.64, 12.171], [0.2, 0.49, 9.75], [9.567, 6.902, 5.931], [9.494, 4.276, 9.923], [8.21, 10.246, 11.359], [4.719, 7.115, 12.783], [9.976, 4.324, 5.899], [4.895, 9.647, 8.62], [7.15, 6.618, 8.532], [6.222, 2.207, 5.738], [5.786, 0.956, 14.759], [8.185, 8.822, 12.102], [7.487, 4.775, 5.466], [0.604, 3.731, 8.023], [3.409, 4.463, 6.458], [5.507, 8.925, 7.301], [6.265, 3.812, 6.024], [5.777, 4.572, 11.535], [-0.329, 7.283, 20.172], [0.049, 7.833, 8.321], [4.583, 5.386, 18.109], [2.859, 7.511, 6.92], [0.655, 2.006, 10.012], [9.984, 9.557, 6.32], [7.772, 0.954, 12.348], [9.77, 0.587, 6.812], [8.296, 3.247, 22.344], [1.303, 8.498, 22.351], [6.546, 9.912, 22.829], [3.046, 0.852, 24.358], [4.957, 2.998, 19.227], [3.343, 7.654, 15.248], [1.175, 0.962, 20.302], [4.798, 1.999, 23.932], [2.693, 5.792, 15.798], [2.65, 1.734, 14.747], [3.051, 8.543, 24.309], [1.104, 6.596, 16.818], [8.428, 5.184, 18.826], [1.299, 5.776, 22.541], [6.549, 6.103, 24.353], [7.531, 5.875, 16.059], [6.547, 4.662, 22.828], [1.298, 3.248, 22.346], [0.677, 0.078, 14.084], [4.801, 3.245, 22.345], [3.047, 9.911, 22.832], [6.987, 4.772, 20.717], [8.297, 8.496, 22.347], [8.584, 3.421, 20.183], [-0.451, 6.103, 24.355], [4.796, 0.525, 22.543], [6.548, 0.853, 24.354], [8.744, -0.154, 18.144], [9.164, 1.752, 17.493], [-0.119, 8.153, 17.343], [8.297, 2.0, 23.929], [3.049, 3.294, 24.303], [4.373, 0.232, 18.491], [1.3, 7.247, 23.933], [1.298, 0.526, 22.543], [-0.453, 0.854, 24.356], [3.05, 6.101, 24.354], [2.497, 2.107, 19.238], [9.971, 4.827, 20.78], [2.826, 4.708, 20.677], [-0.452, 9.913, 22.832], [3.048, 4.662, 22.827], [9.932, 9.026, 19.128], [5.853, 3.974, 15.535], [4.614, 1.292, 20.219], [3.267, 4.107, 18.778], [-0.376, 2.197, 19.482], [0.464, 1.073, 16.818], [1.497, 5.404, 18.44], [4.799, 7.248, 23.929], [1.298, 1.999, 23.931], [-0.453, 8.544, 24.307], [3.354, 8.822, 19.049], [5.214, 8.249, 19.089], [3.06, -0.037, 20.746], [8.298, 0.523, 22.541], [1.314, 6.042, 20.362], [4.796, 8.497, 22.344], [6.589, 9.573, 18.78], [6.303, 0.245, 20.422], [4.799, 5.774, 22.539], [7.946, 8.164, 19.385], [6.545, 8.545, 24.304], [1.374, 10.076, 18.83], [6.548, 3.296, 24.305], [8.282, 4.465, 14.201], [-0.455, 3.295, 24.302], [-0.452, 4.663, 22.828], [8.298, 7.248, 23.932], [8.299, 5.775, 22.541], [2.485, 7.535, 20.162], [8.332, 6.43, 20.364], [9.345, 7.871, 14.136], [8.739, 3.559, 16.568], [4.297, 10.097, 11.932], [6.596, 5.411, 14.446], [5.123, 8.63, 12.332], [3.179, 3.19, 16.874], [-0.227, 5.584, 15.779], [1.344, 7.964, 15.084], [9.559, 5.968, 11.919], [6.459, 9.887, 16.854], [2.651, 1.084, 17.004], [2.865, 0.125, 12.641], [8.572, 1.045, 15.625], [7.0, 6.758, 13.303], [7.411, 2.282, 14.048], [4.518, 9.256, 15.222], [6.449, 4.396, 17.788], [9.88, 9.613, 15.526], [2.798, 8.106, 17.25], [3.649, 4.002, 14.647], [7.611, 2.513, 18.695], [0.757, 6.922, 12.822], [4.907, 6.363, 14.348]]}, "run_times": ["melt and quench of 2 cells with the learned potential PET-MAD, 64 runs (167 atoms): 3,600 to 5,682 s each on 4 vCPUs (AMD EPYC).", "r²SCAN relaxation, 127 runs (167 atoms): 162 to 1,112 s each on 16 vCPUs (AMD EPYC, Intel Xeon).", "HSE06 single point, 4 runs (167 atoms): 688 to 862 s each on 16 vCPUs (AMD EPYC, Intel Xeon)."]}